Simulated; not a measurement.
{"formula": "C7H5F2NO", "space_group": "P2_1", "property": "spin–orbit splittings at the band edges", "method": {"name": "r²SCAN with spin–orbit coupling", "program": "dft", "known_error": "In our tests on 11 semiconductors with no atom heavier than tellurium, r²SCAN's split-off energies were typically 5% under the measured ones (in Carrier and Wei, arXiv:cond-mat/0403409), while its gaps are usually too narrow, and its spin splittings have had only one test against measurement (Sakano et al., arXiv:1205.3005)."}, "notes": ["The bands, and so the gap, were made self-consistent with spin–orbit coupling, with no atom moved.", "Coordinates of k are in the reciprocal axes of the conventional cell.", "The remaining notes are on the crystal's structure and ground state.", "In a crystal of molecules, the gap in r²SCAN+rVV10 was typically 35 to 45% narrower than by G₀W₀ in our tests."], "values": {"r²SCAN_gap_without_the_coupling_eV": 3.99, "r²SCAN_gap_with_the_coupling_eV": 3.99, "valence_top_at": "zone-boundary point k = (0.5, 0, 0)", "conduction_bottom_at": "Γ", "valence_spin_splitting_meV": 0, "valence_spin_splitting_coefficient_α_eV_Å": "under 0.05", "conduction_spin_splitting_meV": 0, "conduction_spin_splitting_coefficient_α_eV_Å": "under 0.05"}, "structure": {"cell": {"a": 4.421, "b": 8.45, "c": 8.301, "beta": 98.02}, "sites": [["C", "2a", 0.0661, 0, 0.2399], ["C", "2a", 0.0965, 0.4495, 0.3696], ["C", "2a", 0.0992, 0.7134, 0.2501], ["C", "2a", 0.1427, 0.164, 0.865], ["C", "2a", 0.1507, 0.9079, 0.7452], ["C", "2a", 0.2146, 0.6006, 0.365], ["C", "2a", 0.272, 0.0155, 0.8637], ["H", "2a", 0.1983, 0.3674, 0.4615], ["H", "2a", 0.2114, 0.105, 0.2364], ["H", "2a", 0.2471, 0.79, 0.7439], ["H", "2a", 0.4604, 0.8788, 0.257], ["H", "2a", 0.4619, 0.9861, 0.9556], ["O", "2a", 0.2118, 0.5094, 0.7633], ["N", "2a", 0.2287, 0.8648, 0.249], ["F", "2a", 0.2493, 0.2651, 0.9849], ["F", "2a", 0.4566, 0.6433, 0.473]], "relaxed_in": "r²SCAN+rVV10", "starting_structure": "a measured one from the Crystallography Open Database"}, "ground_state": {"method": "r²SCAN+rVV10", "program": "dft", "energy_above_hull_meV_per_atom": 311, "magnetic_order": "none"}, "notes_on_the_results": {"notes": ["Without the coupling, neither edge is a threefold level that lies clear of the other bands, so no split-off energy is given.", "Spins at the valence edge: the band's two branches lie within 1 meV of each other. Near the zone-boundary point k = (0.5, 0, 0) they have no splitting that is linear in k, or one with a coefficient under 0.05 eV Å.", "Spins at the conduction edge: the band's two branches lie within 1 meV of each other. Near Γ they have no splitting that is linear in k, or one with a coefficient under 0.05 eV Å.", "The remaining notes are on the crystal's structure and ground state.", "Its volume ends 7% smaller and its cell's c ends 7% shorter than in the measured structure from which it began. The calculation leaves out thermal and zero-point expansion."]}, "run_times": {"this_property": ["r²SCAN single point (32 atoms, 45 k-points): 13 s on 4 vCPUs (AMD EPYC).", "r²SCAN single point (32 atoms, 144 k-points): 13 s on 16 vCPUs (AMD EPYC).", "r²SCAN single point with band energies, 2 runs (32 atoms, 45 k-points): 10 s (bands at 25 k-points) and 21 s (bands at 92 k-points) on 16 vCPUs (AMD EPYC).", "r²SCAN+SOC single point with band energies (32 atoms, 45 k-points, with a search for the band edges over many further k-points): 58 s on 16 vCPUs (AMD EPYC).", "Together these used 28 vCPU-minutes."]}}